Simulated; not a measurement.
{"formula": "MgZrNi", "space_group": "Cmcm", "property": "plasma frequency and Fermi velocity", "method": {"name": "r²SCAN", "program": "The DFT code and BoltzTraP2 26.3.1", "known_error": "In our tests on 28 metals, its plasma frequencies missed the measured ones by 13% in the median and were mostly too high, most of all in the magnets Fe and FeSn, at 1.7 and 2.6 times the measured."}, "notes": ["BoltzTraP2 interpolated the bands from 534 irreducible k-points. The sums over the Fermi surface are at 300 K, without spin–orbit coupling. The plasma frequency is Drude's, unscreened. All electrons are taken to have one mean free path λ, which isn't calculated. Correlations that make electrons heavier are left out."], "structure": {"cell": {"a": 3.276, "b": 16.929, "c": 4.007}, "sites": [["Mg", "4c", 0, 0.2019, 0.25], ["Zr", "4c", 0, 0.4186, 0.25], ["Ni", "4c", 0, 0.0455, 0.25]], "relaxed_in": "r²SCAN", "starting_structure": "a calculated one from the Alexandria database"}, "values": {"plasma_frequency_eV": 3.75, "rms_fermi_velocity_1e5_m_per_s": 4.55, "resistivity_times_mean_free_path_1e-16_ohm_m2": 16.6, "lowest_plasma_frequency_eV": 2.69, "highest_plasma_frequency_eV": 4.36, "resistivity_times_mean_free_path_along_best_axis_1e-16_ohm_m2": 12.8, "resistivity_times_mean_free_path_along_worst_axis_1e-16_ohm_m2": 28.6}, "ground_state": {"method": "r²SCAN", "program": "dft", "energy_above_hull_meV_per_atom": 9, "magnetic_order": "none"}, "notes_on_the_results": {"notes": ["The plasma frequency is 4.36 eV along a, 3.98 along c and 2.69 along b, with a root mean square of 3.75. On their own k-mesh, these sums have 0.48 states per eV and atom at the Fermi level.", "The resistivity times λ is 12.8 × 10⁻¹⁶ Ω m² along a, 14.8 along c and 28.6 along b, with a harmonic mean of 16.6.", "The remaining notes are on the crystal's structure and ground state.", "The crystal's relaxation began in space group P2_1/m with 6 atoms in the primitive cell, and ended within 0.03 Å of the higher symmetry of space group Cmcm."]}, "run_times": {"this_property": ["r²SCAN single point with band energies (6 atoms, 400 k-points, bands at 198 k-points): 28 s on 4 vCPUs (AMD EPYC).", "r²SCAN single point with band energies, 2 runs (6 atoms, 400 k-points): 8 s (bands at 320 k-points) and 9 s (bands at 534 k-points) on 16 vCPUs (AMD EPYC).", "BoltzTraP2, band interpolation and Boltzmann transport, 2 runs (6 atoms, 5 bands): 5 s (198 irreducible k-points) and 6 s (534 irreducible k-points) on 4 vCPUs (Intel Xeon).", "Together these used 7.1 vCPU-minutes."]}}